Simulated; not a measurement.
{"formula": "NaGeOsO5", "space_group": "C2/c", "property": "magnetic ground state among collinear orders", "method": {"name": "r²SCAN", "program": "dft", "known_error": "On insulators without a U in our tests, it told rightly whether a magnet has a net moment or is an antiferromagnet in 124 of 135, missed measured ordered moments by 0.4 μB on average, and gave an order to 9 of 22 that really have none. Its competing phases and elements may have used any of our builds. Put on one zero, their energies agreed within 0.13 meV per atom in nine of ten, but about one magnetic run in fifty ended in another state."}, "notes": ["The moments are spins alone, and a site's is that within a sphere whose radius is about 0.4 of its atom's shortest bond. That holds only a third to three quarters of a 4d or 5d ion's spin.", "A label such as O2 counts that element's sites, in the structure's order.", "The values with spin–orbit coupling rest on a further run, with no atom moved and the spins started along c. All the others leave it out.", "With spin–orbit coupling a gap in r²SCAN is usually too narrow, so it needn't be nearer the real one than the gap without.", "The magnetic orders were compared without spin–orbit coupling, which is strong on Os, and can change which is lowest."], "caution": "Some of these results are doubtful; see the notes after them.", "values": {"magnetic_order": "antiferromagnetic", "kind_of_order_is_decided_in_this_method": true, "net_moment_μB_per_formula_unit": 0.0, "site_moments_μB": {"Os": [1.12, -1.12], "O2": [0.06, -0.06], "O3": [0.07, -0.07]}, "with_spin_orbit": {"sizes_of_spin_moments_μB": {"Os": 1.07}}, "without_it_on_the_same_k_points": {"sizes_of_spin_moments_μB": {"Os": 1.12}}, "list_of_orders": [{"order": "the ground state's order (spins opposed in all of the Os–Os pairs at 3.61 Å and all at 5.55 Å)", "energy_meV_per_magnetic_atom": -237}, {"order": "spins opposed in all of the Os–Os pairs at 3.61 Å and half at 5.55 Å", "energy_meV_per_magnetic_atom": -225}, {"order": "spins opposed in all of the Os–Os pairs at 3.61 Å and none at 5.55 Å", "energy_meV_per_magnetic_atom": -216}, {"order": "spins opposed in half of the Os–Os pairs at 3.61 Å and all at 5.55 Å", "energy_meV_per_magnetic_atom": -112}, {"order": "parallel spins", "energy_meV_per_magnetic_atom": 0}]}, "structure": {"cell": {"a": 6.694, "b": 8.849, "c": 7.222, "beta": 114.99}, "sites": [["Na", "4e", 0, 0.3298, 0.25], ["Ge", "4e", 0, 0.6879, 0.25], ["Os", "4a", 0, 0, 0], ["O", "4e", 0, 0.0616, 0.25], ["O", "8f", 0.109, 0.2035, 0.6109], ["O", "8f", 0.1939, 0.4358, 0.9231]], "relaxed_in": "r²SCAN", "starting_structure": "a calculated one from the Alexandria database"}, "ground_state": {"method": "r²SCAN", "program": "dft", "energy_above_hull_meV_per_atom": 0}, "notes_on_the_results": {"notes": ["By their coarse meshes of k-points, the list's energies can be several meV off.", "Spins are opposed in all of the Os–Os pairs at 3.61 Å. The spins form alternating (1 0 −1) layers, 2.9 Å apart. The pairs that O bridges at over 140° are Os–O–Os at 3.61 Å (146°), all opposed.", "This is the lowest state found from 17 collinear starts. The list's distances and energies, per Os, are from rougher runs with fewer k-points, on one structure close to the final one. With the two compared states relaxed and with the full k-points, this state lies 209 meV per Os below parallel spins. The list leaves out further states, from −92 up. In the list, the state at 0 is a metal.", "The ground state's band edges weren't searched for again with spin–orbit coupling, so its gap with that may be too wide.", "Without a U, the gap in r²SCAN of a compound with moments on an open d shell can be several times too narrow."]}}